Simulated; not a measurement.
{"formula": "Y3Rh4Ge4", "space_group": "Immm", "property": "electric field gradients and quadrupole couplings", "method": {"name": "r²SCAN", "program": "dft", "known_error": "In our tests on 74 crystals, 83 quadrupole couplings of various elements lay typically 10% from the measured ones, and within 25% four times in five, though small ones can be far off."}, "notes": ["The gradients are for atoms at rest. Vzz is the tensor's principal value of largest size. A coupling is the size of eQVzz/h, for the isotope's tabulated quadrupole moment Q (Stone, IAEA, INDC(NDS)-0833, 2021). A site's number counts its element's sites in the structure's order."], "caution": "Some of these results are doubtful; see the notes after them.", "values": {"sites": {"Y1": {"Vzz_1e21_V_per_m2": -2.05, "asymmetry": 0.22}, "Y2": {"Vzz_1e21_V_per_m2": 2.52, "asymmetry": 0.29}, "Rh": {"Vzz_1e21_V_per_m2": -5.6, "asymmetry": 0.62}, "Ge1": {"Vzz_1e21_V_per_m2": 6.75, "asymmetry": 0.2, "Vzz_axis": "along b (towards a neighbouring Ge)", "isotope": "73Ge", "quadrupole_coupling_size_MHz": 32.0, "highest_NQR_line_MHz": 5.31}, "Ge2": {"Vzz_1e21_V_per_m2": 2.35, "asymmetry": 0.71, "Vzz_axis": "along c", "isotope": "73Ge", "quadrupole_coupling_size_MHz": 11.1, "highest_NQR_line_MHz": 1.78}}}, "structure": {"cell": {"a": 4.071, "b": 7.083, "c": 13.685}, "sites": [["Y", "2a", 0, 0, 0], ["Y", "4j", 0.5, 0, 0.3724], ["Rh", "8l", 0, 0.3018, 0.326], ["Ge", "4h", 0, 0.1876, 0.5], ["Ge", "4i", 0, 0, 0.2187]], "relaxed_in": "r²SCAN", "starting_structure": "a calculated one from the Open Quantum Materials Database"}, "ground_state": {"method": "r²SCAN", "program": "dft", "energy_above_hull_meV_per_atom": 40, "magnetic_order": "none"}, "notes_on_the_results": {"notes": ["By Löwdin's projections, Ge1's p orbital along the axis of Vzz holds 0.92 electrons, and the two across it 1.06 each on average; Ge2's p orbital along the axis of Vzz holds 0.98 electrons, and the two across it 0.98 each on average. These counts move charge from anions to cations, so they compare only between sites with like neighbours, and to about 0.03 electron. In our tests an imbalance of under 0.2 electron followed the gradient poorly.", "At Y1, Y2 and Rh, a coarser mesh of k-points may change the gradient by up to a quarter, or by 0.04 × 10²¹ V/m² where it is small.", "The remaining notes are on the crystal's structure and ground state.", "Another structure of this formula, one built by analogy with a form of Ce₃Rh₄Ge₄, in space group Immm too but with its atoms arranged differently, lies 13 meV per atom below the crystal."]}, "run_times": {"this_property": ["r²SCAN single point with electric field gradients (11 atoms, 1,024 k-points): 13 s on 16 vCPUs (AMD EPYC).", "r²SCAN single point with electric field gradients (11 atoms, 480 k-points): 34 s on 4 vCPUs (AMD EPYC).", "r²SCAN single point (11 atoms, 480 k-points): 51 s on 4 vCPUs (AMD EPYC).", "Together these used 9.1 vCPU-minutes."]}}